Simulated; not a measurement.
{"formula": "ThPd6Hg", "space_group": "P4/mmm", "property": "orbital make-up of the electronic states", "method": {"name": "r²SCAN, with Löwdin's projections of the states", "program": "our DFT code", "known_error": "In our tests on 61 crystals, our DFT code and VASP agreed within 0.05 eV on a centre and 1 point on a share nine times in ten, but another choice of orbitals often changes a share by 10 to 60% of itself, and typically moves a centre by 0.1 eV, or by 0.3 for an early metal's d and 0.7 for a metal's p."}, "notes": ["Our DFT code projects the states on free atoms' orbitals, made orthogonal by Löwdin's method, and our own script averages over energy, so counts and shares are approximate.", "A shell's centre is the mean energy of the middle 80% of its filled states, over all its element's atoms, and its marks are the means around their 10% and 90% points. Its count includes its share of the bonds, so a formally empty shell has one too.", "Energies are from the Fermi level, and states are counted down to −12 eV, or −17 for Th 6d and Hg 5d. A shell may have gaps between its marks, so its centre is a mean and needn't be a level. Weight in a distant band can pull a mark far out, and the centre too.", "Densities of states are of both spins, and are converged to about 5%, except beside narrow peaks and in dips. Those at the Fermi level are averaged over about 0.1 eV, so beside a steep edge they take in its tail.", "The rest of the states lies in shells that aren't named, such as most elements' outer s, or in no orbital, as between the atoms. Most metals' empty p shells aren't projected on, so their neighbours' counts and shares take in part of that weight.", "The d shell of Th is wide enough to take in part of the neighbours' states, so its weight in the filled states and at the Fermi level can be too high.", "The f shell of Th is empty in the free atom, so its count is mixed in from other states, and its weight in the filled states and at the Fermi level depends much on the projection.", "These states are calculated without spin–orbit coupling, which would split Hg 5d, Th 5f and Th 6d."], "structure": {"cell": {"a": 4.144, "c": 8.068}, "sites": [["Th", "1a", 0, 0, 0], ["Pd", "1c", 0.5, 0.5, 0], ["Pd", "1d", 0.5, 0.5, 0.5], ["Pd", "4i", 0, 0.5, 0.2543], ["Hg", "1b", 0, 0, 0.5]], "relaxed_in": "r²SCAN", "starting_structure": "a calculated one from the Alexandria database"}, "values": {"filled_shells": {"Th 6d": {"electrons_per_atom": 2.7, "centre_eV": -3.09, "lower_mark_eV": -4.7, "upper_mark_eV": -0.7}, "Th 5f": {"electrons_per_atom": 0.7, "centre_eV": -2.45, "lower_mark_eV": -4.0, "upper_mark_eV": -0.9}, "Pd 4d": {"electrons_per_atom": 9.3, "centre_eV": -2.46, "lower_mark_eV": -4.2, "upper_mark_eV": -0.8}, "Hg 5d": {"electrons_per_atom": 9.9, "centre_eV": -7.17, "lower_mark_eV": -7.3, "upper_mark_eV": -5.6}}, "states_at_the_fermi_level_per_eV_per_atom": 0.39, "mean_states_per_eV_per_atom_in_ranges_from_the_fermi_level": {"−1.5 to 0 eV": 1.28, "−0.3 to 0 eV": 0.65, "0 to 0.3 eV": 0.24, "0 to 1.5 eV": 0.17}, "shares_at_the_fermi_level_percent": {"Pd 4d": 49, "Th 6d": 14, "Th 5f": 2, "Hg 5d": 2, "the rest": 33}, "states_at_the_fermi_level_per_eV_per_atom_of_its_element": {"Th 6d": 0.44, "Th 5f": 0.077, "Pd 4d": 0.26, "Hg 5d": 0.048}}, "ground_state": {"method": "r²SCAN", "program": "our DFT code", "energy_above_hull_meV_per_atom": 0, "magnetic_order": "none"}, "notes_on_the_results": {"notes": ["Within 1.5 eV of the Fermi level the density of states, per eV and atom and averaged over about 0.1 eV, is highest (1.94) at the lower end of that range. Within 1.5 eV of the Fermi level it is lowest (0.13) at +0.90 eV."]}, "run_times": {"this_property": ["Our DFT code, r²SCAN single point with density of states (8 atoms, 405 k-points, 2,048-point k-mesh for the density of states): 35 s on 16 vCPUs (Intel Xeon)."]}}